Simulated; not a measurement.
{"formula": "Tl3IF2", "space_group": "P2_1/m", "property": "refractive index and optical absorption", "method": {"name": "r²SCAN+rVV10 by independent particles, moved to HSE06's gap, without excitons, local fields, phonons or spin–orbit coupling", "program": "dft", "known_error": "In our tests on 54 crystals with direct gaps over 1.2 eV, it missed the refractive index measured below the gap by 3% on average, while Abbe numbers were about a quarter too high, and absorption near the edge was often only half the measured."}, "notes": ["If p, d or f levels of Tl and I form a band edge, spin–orbit coupling mixes them, which can brighten a weak or forbidden transition, though not one that parity forbids.", "The onsets share the error of HSE06's gap. In our tests on ten halides of Tl or Pb, HSE06 without spin–orbit coupling missed the measured gap by 0.3 eV on average, either way.", "In our tests on five halides of Tl or Pb, HSE06's gap with the coupling was 0.4 to 1.0 eV narrower than the measured one.", "Coordinates of k are in the reciprocal axes of the conventional cell.", "The remaining notes are on the crystal's structure and ground state.", "Without spin–orbit coupling, the gap in r²SCAN+rVV10 of a halide of Tl or Pb is typically about 10% too narrow.", "With spin–orbit coupling a gap in r²SCAN+rVV10 is usually too narrow, so it needn't be nearer the real one than the gap without."], "caution": "Some of these results are doubtful; see the notes after them.", "values": {"refractive_index_at_long_wavelengths": 2.26, "electronic_permittivity": 5.13, "refractive_index_at_589_nm": 2.4, "refractive_index_at_589_nm_by_polarisation": {"at 14° from a": 2.38, "along b": 2.38, "at 23° from c": 2.45}, "birefringence_at_long_wavelengths": 0.057, "birefringence_at_589_nm": 0.078, "abbe_number": 12, "onset_of_direct_absorption_at_1_per_μm_eV": 3.5, "onset_above_band_gap_eV": 0.35, "onset_of_direct_absorption_at_10_per_μm_eV": 3.67, "direct_absorption_at_589_nm_per_μm": 0, "efficiency_of_an_ideal_solar_cell_0.5_μm_thick_by_direct_absorption_percent": 1.2}, "structure": {"cell": {"a": 7.184, "b": 6.254, "c": 7.36, "beta": 99.54}, "sites": [["Tl", "2e", 0.1245, 0.25, 0.2902], ["Tl", "2e", 0.621, 0.25, 0.9534], ["Tl", "2e", 0.674, 0.25, 0.4397], ["I", "2e", 0.1254, 0.25, 0.8253], ["F", "4f", 0.4033, 0.0025, 0.3033]], "relaxed_in": "r²SCAN+rVV10", "starting_structure": "a calculated one from the Alexandria database"}, "ground_state": {"method": "r²SCAN+rVV10", "program": "dft", "energy_above_hull_meV_per_atom": 6, "magnetic_order": "none"}, "notes_on_the_results": {"notes": ["Every transition is moved up by 0.41 eV, which makes the least direct gap 3.41 eV, as in HSE06. The band gap in HSE06 is 3.16 eV, and without phonons nothing is absorbed between the two.", "The transition across r²SCAN+rVV10's least direct gap, at the zone-boundary point k = (0, 0, 0.5), is forbidden or nearly so: its Kane energy 2|p|²/m is under 0.01 eV. The first transition at that point whose mean Kane energy is 1 eV or more lies 0.49 eV higher.", "The polarisations' onsets lie close together: their spread, from where one reaches 1 per μm to where all do, is 0.05 eV.", "Up to 10 eV, the mean ε₂, smoothed by 0.1 eV, has a peak of 8.8 at 5.1 eV.", "Sunlight (AM1.5G) offers 1.2 mA/cm² above the band gap of 3.16 eV, of which a film 500 nm thick on a mirror, with no reflection at its front, absorbs 0.5 by direct transitions. With only the radiative loss of a perfect absorber with that gap, a film's efficiency would be 1.2%.", "Spin–orbit coupling, which is left out, narrows the least direct gap by 0.50 eV, and may move the onsets by as much. A solar cell's efficiency could be far from this one."]}, "run_times": {"this_property": ["HSE06 single point with band energies (12 atoms, 36 k-points, bands at 11 k-points): 55 s on 16 vCPUs (Intel Xeon).", "r²SCAN+rVV10 single point with independent-particle optics (12 atoms, 54 k-points, 129 bands, k·p interpolation between the k-points): 95 s on 4 vCPUs (Intel Xeon).", "r²SCAN+rVV10 single point with independent-particle optics (12 atoms, 54 k-points, 1 k-point for the optics, 26 empty bands): 66 s on 4 vCPUs (Intel Xeon).", "Together these used 25 vCPU-minutes."]}}